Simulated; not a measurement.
{"formula": "La4Pd3Si", "space_group": "Pmm2", "property": "surface energy and work function", "of": {"face": "(0 0 1)", "terminations": ["La, with Si at 0.71 Å beneath it as cut", "La, with Pd at 0.57 Å, Pd at 2.51 Å, La at 3.04 Å and La at 5.65 Å beneath it as cut"]}, "method": {"name": "r²SCAN on a slab", "program": "dft", "known_error": "In our r²SCAN tests, work functions were 0.2 eV too low on average and up to 0.7 (37 faces of 16 crystals), and five elements' mean surface energies within 21% of measurement; compounds' are untested."}, "notes": ["The surface stress is rough: in our test on one face of a metal, it went from 0.8 to 1.9 N/m with the mesh and the thickness.", "The cut breaks 21.7 La–La (3.97 Å), 5.4 La–Pd (3.13 Å) and 5.4 La–Si (3.27 Å) bonds per nm², for the two new faces together.", "The slab's two sides differ, so its energy and stress are their means, and any pair of numbers is in the order of the terminations.", "The slab is bare and stoichiometric. A learned potential (PET-OMat) chose its cut and starting positions, from which r²SCAN relaxed it, with its middle held. A reconstruction may have been missed, and no other thickness was tried."], "structure": {"cell": {"a": 4.15, "b": 4.435, "c": 11.3}, "sites": [["La", "1a", 0, 0, 0], ["La", "1b", 0, 0.5, 0.2733], ["La", "1c", 0.5, 0, 0.5038], ["La", "1d", 0.5, 0.5, 0.7733], ["Pd", "1a", 0, 0, 0.7231], ["Pd", "1b", 0, 0.5, 0.5512], ["Pd", "1c", 0.5, 0, 0.2114], ["Si", "1d", 0.5, 0.5, 0.0626]], "relaxed_in": "r²SCAN", "starting_structure": "a calculated one from the Alexandria database", "slab": {"atoms": 8, "thickness_A": 11.3, "surface_cell": {"a": 4.15, "b": 4.43, "gamma": 90.0}}}, "values": {"mean_surface_energy_J_per_m2": 0.69, "work_function_eV": [2.37, 2.56], "mean_tensile_surface_stress_averaged_over_directions_N_per_m": 1.3, "outer_atoms_move_out_from_slab_middle_A": [{"La": -0.04}, {"La": -0.07}]}, "ground_state": {"method": "r²SCAN", "program": "dft", "energy_above_hull_meV_per_atom": 24, "magnetic_order": "none"}, "notes_on_the_results": {"notes": ["Another cut of this face gives 0.69 J/m², as the mean of its two sides."]}, "run_times": {"this_property": ["The learned potential PET-OMat, first guess at the structure, which DFT may not use (8 atoms): 7 s on 4 vCPUs (AMD EPYC).", "The learned potential PET-OMat, screening and relaxations of candidate slabs, 3 runs (at most 112 atoms): from 27 s (1 face) to 2.3 min (13 faces) on 16 vCPUs (Intel Xeon), summing to 3.2 min.", "r²SCAN relaxation in a fixed cell, 5 runs (cell with vacuum): from 11 s (8 atoms, 81 k-points, 4 steps) to 71 s (24 atoms, 36 k-points, 6 steps) on 16 vCPUs (AMD EPYC), summing to 3.5 min.", "r²SCAN single point, 2 runs (8 atoms, 182 k-points, cell with vacuum): 78 to 79 s each on 4 vCPUs (Intel Xeon).", "r²SCAN single point, 6 runs: from 14 s (8 atoms, 1,040 k-points) to 54 s (24 atoms, 65 k-points, cell with vacuum) on 16 vCPUs (AMD EPYC), summing to 3.3 min.", "Together these used 2.9 vCPU-hours.", "These runs were for 5 cuts of its faces together."]}}